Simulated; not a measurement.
{"formula": "Mo2O4(P2O7)", "space_group": "Pnma", "property": "point defect", "of": {"defect": "O vacancy", "site": ["O", "4c", 0.046, 0.25, 0.0758]}, "method": {"name": "HSE06 supercell at one k-point, with the atoms held where r²SCAN left them after a search in PBEsol, and corrected for its size, with a higher spin's energy counted from its closed shell's by a second code", "program": "VASP 6.6.1, with our DFT code for the band gap and the permittivities, our DFT code for the energy of a higher spin against its closed shell, and pydefect 0.10.1 for the correction", "known_error": "Seven anion vacancies' levels were 0.5 eV from measured ones on average. None of those checks against measurement had a state whose energy was counted from its closed shell's by a second code, as one is here."}, "notes": ["Charges from +2 to 0 were calculated, in a supercell of 120 atoms whose images lie 12.4 Å apart. There, at one mean-value k-point, away from Γ, VASP relaxed seven defect structures with PBEsol, and then, with r²SCAN, the best at each charge that the defect held. A relaxation stops, often at its first step in the second functional, once it is predicted to gain under 4 meV more in the first or 8 meV in the second, and that gain is counted. One that runs out of steps may have up to 50 meV left. The size correction (after Kumagai and Oba) uses a static permittivity of 5.9 to 10.5 by axis. Of three sites it is on the one that is lowest at a charge of +2, by 1.06 and 3.64 eV in PBEsol. Its other charges were started only there, and on another site its levels may differ. Of the nine sites that O has, only three were calculated.", "In such a compound of Mo, HSE06's gap may be too wide as well as too narrow, and the levels' depths err with it.", "The remaining notes are on the crystal's structure and ground state.", "A real form can lie above another if it is made at high pressure or temperature. DFT can also misrank two forms, as r²SCAN puts rutile above anatase, and hcp Co above bcc.", "In a wide-gap oxide of Ti, V, Nb, Ta, Mo or W, the gap in r²SCAN is typically 0 to 15% below the measured edge of absorption, by our tests."], "caution": "Some of these results are doubtful; see the notes after them.", "structure": {"cell": {"a": 12.681, "b": 6.315, "c": 10.621}, "sites": [["Mo", "4c", -0.0005, 0.25, 0.2231], ["Mo", "4c", 0.2498, 0.25, 0.4778], ["P", "4c", 0.0306, 0.25, 0.6883], ["P", "4c", 0.3436, 0.25, 0.9861], ["O", "4c", 0.046, 0.25, 0.0758], ["O", "4c", 0.107, 0.25, 0.5806], ["O", "4c", 0.112, 0.25, 0.3145], ["O", "4c", 0.3299, 0.25, 0.6019], ["O", "4c", 0.3363, 0.25, 0.3516], ["O", "4c", 0.4101, 0.25, 0.1006], ["O", "4c", 0.414, 0.25, 0.8633], ["O", "8d", 0.037, 0.0547, 0.7719], ["O", "8d", 0.2265, 0.5558, 0.4703]], "relaxed_in": "r²SCAN", "starting_structure": "a measured one from the Crystallography Open Database"}, "values": {"host_band_gap_eV": 4.22, "stable_charges": [2, 1, 0], "further_charges_may_be_stable": true, "transition_levels": [{"charges": "+2/+1", "above_valence_band_eV": 1.78, "below_conduction_band_eV": 2.44}, {"charges": "+1/0", "above_valence_band_eV": 3.11, "below_conduction_band_eV": 1.11}]}, "ground_state": {"method": "r²SCAN", "program": "our DFT code", "energy_above_hull_meV_per_atom": 17, "magnetic_order": "none"}, "notes_on_the_results": {"notes": ["VASP then ran HSE06 on three of the defect's structures and on the perfect cell, with the atoms held. Those are the states that were stable in r²SCAN or might become so, and the hybrid hasn't tested any other charge. The valence-band top is the perfect cell's highest level, moved by r²SCAN's step from its k-point to the true top, and the gap of 4.2 eV is HSE06's by our DFT code.", "As the Fermi level rises through the gap, the defect's charge goes from +2 to +1, then 0. (+2/+1) lies 1.78 eV above the valence-band top and 2.44 eV below the conduction-band bottom. (+1/0) lies 3.11 eV above the valence-band top and 1.11 eV below the conduction-band bottom. No negative state was found to be stable in the gap.", "At a charge of +2, one O atom nearby moves 1.4 Å, to lie between two empty sites, and then has 1 Mo at 1.65 Å. At a charge of +1, with one unpaired electron and 76% of the atoms' spin on two Mo, one O atom nearby moves 1.4 Å, to lie between two empty sites, and then has 1 Mo at 1.65 Å. At a charge of 0, with two unpaired electrons and 75% of the atoms' spin on two Mo, one O atom nearby moves 1.3 Å, to lie between two empty sites, and then has 1 Mo at 1.67 Å, while 2 other O atoms move 0.7 Å.", "Where a closed shell's last filled and first empty orbitals lay close in energy and were at least partly localised, our DFT code relaxed it in r²SCAN both without spin and as a triplet. For the charge of 0, where they lay 0.41 eV apart, the triplet lies 0.18 eV higher than the closed shell. Our DFT code then ran HSE06 on both spins, each held at its own structure in r²SCAN. The higher spin's energy is VASP's for the closed shell plus our DFT code's difference, and its atoms' spins are our DFT code's, by Hirshfeld's partition. In HSE06 the triplet at 0 is 0.15 eV lower than the closed shell, and takes its place. That is too near for HSE06 to settle the spin. No state with opposed spins and no net moment was sought.", "At a charge of +2, HSE06 leaves a force of 1.1 eV/Å, net of any in the perfect cell, on an atom, so that state might gain up to some tenths of an eV by relaxing.", "No run was made at a negative charge, since the search stops where PBEsol shows no level of the defect's own for more electrons, so such a state isn't ruled out.", "Each charge's spin was chosen at a k-point that splits degenerate levels, and in PBEsol unless another came close there or a triplet was run as above, so a higher one may be the true one. Only the nearest neighbours are listed, so longer bonds may be left out.", "The remaining notes are on the crystal's structure and ground state.", "The crystal lies 17 meV per atom above another structure of this formula, one built by analogy with a form of W₂P₂O₁₁, in space group Pnma too but with its atoms arranged differently."]}, "run_times": {"this_property": ["Our DFT code, r²SCAN single point (60 atoms, 12 k-points): 30 s on 4 vCPUs (AMD EPYC).", "Our DFT code, HSE06 single point with band energies (60 atoms, 12 k-points, bands at 2 k-points): 5.6 min on 32 vCPUs (AMD EPYC).", "Our DFT code, r²SCAN single point with band energies (60 atoms, 45 k-points, bands at 4 k-points): 19 s on 16 vCPUs (AMD EPYC).", "Our DFT code, r²SCAN DFPT Γ-point phonons, permittivity and Born charges with their ground state (60 atoms, 12 k-points, further k-points of its own for the field's response): 3.7 min on 16 vCPUs (AMD EPYC).", "pydefect, finite-size charge corrections, 10 runs: 2 to 4 s each on 4 vCPUs (AMD EPYC), summing to 29 s.", "Our DFT code, r²SCAN relaxation of a supercell's atoms, to compare its spins, 2 runs (119 atoms, 1 k-point): 5.2 min (3 steps) and 14 min (spin-polarised, 4 steps) on 4 vCPUs (Intel Xeon).", "Our DFT code, HSE06 single point of a supercell, to compare its spins, 2 runs (119 atoms, 1 k-point): 5.3 min and 13 min (spin-polarised) on 4 vCPUs (Intel Xeon).", "Its runs, timed or not, include those on the perfect crystal, and the semilocal search for the defect's structures."]}}